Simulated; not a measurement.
{"formula": "Mg4Pd5Ag", "space_group": "P4/mmm", "property": "optical response and colour of a metal", "method": {"name": "r²SCAN", "program": "dft", "known_error": "In our tests on 21 metals, its reflectance near 633 nm missed the measured one by 4 percentage points in the median, but by 19 to 28 in copper, TiN and AuAl₂, and in an earlier test by 38 in VN."}, "notes": ["The spectrum is that of independent particles, without local fields or spin–orbit coupling. The free electrons' damping isn't calculated, but taken as 0.1 eV. The transitions between bands are smeared by 0.1 eV, and their lifetimes, which would smooth peaks and dips, are left out.", "A reflectance is a flat surface's at normal incidence, and the colour is that of its mirror reflection in daylight. They and ε are means over polarisations. The film is free-standing and has that mean ε, and the sunlight is AM1.5G. The sphere is far smaller than the wavelength, and a value for a range is a mean over photon energy.", "The lowest plasmon is taken as the first energy at which ε₁ rises through zero with an ε₂ under 2, or under 5 if that zero is sharp."], "values": {"unscreened_plasma_energy_of_free_electrons_eV": 6.11, "least_unscreened_plasma_energy_over_polarisations_eV": 5.13, "polarisation_of_plasmon_and_onset": "across c", "lowest_plasmon_eV": null, "interband_onset_eV": null, "reflectance_percent": {"450 nm": 54, "550 nm": 62, "633 nm": 65, "650 nm": 65}, "permittivity_at_633_nm": {"ε1": -8.9, "ε2": 12}, "interband_ε2": {"0.5 eV": 46, "0.75 eV": 27, "1 eV": 16, "1.25 eV": 12, "1.5 eV": 11, "2 eV": 11, "3 eV": 7.3, "5 eV": 4.0}, "plasmonic_quality_−ε1/ε2_at_633_nm": 0.76, "colour_CIELAB": {"L*": 83, "a*": 0, "b*": 7, "C*": 7}, "sunlight_absorbed_by_an_opaque_piece_percent": 28, "daylight_through_a_10_nm_film_percent": 37, "width_of_hyperbolic_range_eV": 0.0, "absorption_of_a_small_sphere_in_water_um2_per_um3": {"400 to 700 nm": 27, "700 to 1350 nm": 4.5}, "mean_interband_ε2_from_800_to_2500_nm": 20}, "structure": {"cell": {"a": 3.196, "c": 15.408}, "sites": [["Mg", "2g", 0, 0, 0.0998], ["Mg", "2g", 0, 0, 0.3009], ["Pd", "1c", 0.5, 0.5, 0], ["Pd", "2h", 0.5, 0.5, 0.1987], ["Pd", "2h", 0.5, 0.5, 0.3941], ["Ag", "1b", 0, 0, 0.5]], "relaxed_in": "r²SCAN", "starting_structure": "a calculated one from the Alexandria database"}, "ground_state": {"method": "r²SCAN", "program": "dft", "energy_above_hull_meV_per_atom": 13, "magnetic_order": "none"}, "notes_on_the_results": {"notes": ["The free electrons' plasma energy is 6.11 eV (6.5 across c and 5.1 along c). The plasmon is given for light polarised across c, where the crystal conducts best. That polarisation's ε₁ first rises through zero at 6.82 eV, but with an ε₂ of 2.2 that is too damped to count as a plasmon. With such a loss a zero counts only if its width is under a fifth of its energy, and this one's width is 6.81 eV. That polarisation has no plasmon up to 24 eV.", "For light polarised across c, the ε₂ of the transitions between bands is already over 1 at 0.3 eV, the lowest energy that is looked at, so no onset is given.", "At 633 nm, depending on the polarisation, it reflects 66% across c and 62% along c, a contrast of 5 points by the unrounded values.", "The absorption of a small sphere of it in water has no strong, clear peak between 0.5 and 5 eV, but rises to 111 μm² per μm³ by 5 eV. The sphere's plasmon needs ε₁ near −3.5 and a small ε₂.", "From 6.74 eV to 6.81 eV, ε₁ is negative for one polarisation and positive for another. But to count as hyperbolic it has to be larger in size than ε₂ in both, and no such range is 0.05 eV wide. Within that stretch it comes nearest at 6.77 eV, where ε is −0.03 + 2.2i across c and 0.04 + 2.2i along c."]}, "run_times": {"this_property": ["r²SCAN single point with independent-particle optics (10 atoms, 392 k-points, 151 bands, k·p interpolation between the k-points): 1.8 min on 4 vCPUs (AMD EPYC)."]}}